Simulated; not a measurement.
{"material": "amorphous Fe₈₀B₁₀Co₁₀", "nominal_atomic_percent": {"B": 10.0, "Co": 10.0, "Fe": 80.0}, "how_its_cells_were_made": "The learned potential PET-OMat-S 1.0 cooled 4 melts of about 100 atoms (starting temperature 2500 to 3000 K) at 69 to 83 K/ps, with its pressure corrected to DFT's, to 45% of their starting temperature, and then to 300 K in a few ps. VASP, in r²SCAN at one k-point, with collinear spin from a ferromagnetic start, then relaxed each glass's atoms and volume at 0 K. So fast a quench leaves more disorder than a real glass has, and the composition may really crystallise or unmix.", "cell": "Number 2 of 4. One cell's values scatter about the glass's.", "atoms_in_the_cell": {"B": 10, "Co": 10, "Fe": 80}, "structure": {"method": "A learned potential's quench, relaxed in r²SCAN by VASP.", "cubic_cell_side_angstrom": 10.405, "positions_angstrom": {"B": [[7.03, 9.43, 1.0], [8.89, 3.19, 1.68], [4.25, 6.77, 9.31], [4.55, 7.66, 2.96], [10.08, 0.32, 0.58], [2.03, 9.5, 9.2], [3.21, 5.56, 9.99], [8.66, 0.29, 7.97], [3.74, 4.63, 3.58], [8.26, 8.47, 3.95]], "Co": [[7.98, 4.99, 2.01], [9.31, 2.13, 10.24], [9.02, 5.19, 5.94], [10.32, 6.77, 9.25], [7.61, 5.77, 9.94], [5.22, 3.43, 1.61], [1.77, 4.0, 3.87], [2.76, 8.58, 2.91], [3.77, 7.16, 1.05], [8.99, 9.02, 1.8]], "Fe": [[2.88, 0.45, 2.77], [5.24, 0.68, 7.59], [9.51, 3.77, 3.78], [0.92, 3.6, 6.18], [9.89, 4.62, 8.19], [3.39, 10.1, 6.47], [3.6, 6.84, 7.19], [8.41, 10.26, 10.02], [5.69, 7.93, 0.02], [9.29, 1.29, 2.23], [4.36, 9.59, 4.31], [5.11, 9.51, 1.95], [7.52, 1.41, 6.71], [9.41, 8.72, 7.95], [3.03, 2.72, 2.44], [5.91, 1.04, 5.14], [7.32, 4.11, 8.15], [0.82, 1.72, 3.91], [1.59, 1.15, 0.54], [5.2, 3.56, 4.39], [0.33, 8.91, 10.22], [3.1, 3.39, 10.15], [7.73, 9.65, 5.72], [6.81, 1.22, 1.1], [6.04, 6.87, 8.28], [5.2, 2.57, 9.39], [0.23, 0.46, 8.81], [5.23, 5.75, 2.52], [6.97, 5.25, 4.1], [9.44, 4.43, 0.12], [5.41, 2.97, 6.75], [0.85, 9.87, 2.11], [3.21, 2.77, 7.52], [2.96, 4.91, 1.62], [5.56, 10.31, 9.93], [4.13, 8.84, 8.59], [6.92, 9.27, 8.12], [9.5, 2.37, 7.43], [2.29, 7.74, 5.39], [7.5, 3.42, 5.58], [1.2, 5.12, 10.39], [3.09, 0.85, 8.94], [1.06, 2.8, 8.91], [2.61, 6.34, 3.43], [9.95, 8.08, 5.59], [0.76, 3.15, 1.54], [6.02, 5.35, 6.37], [1.51, 1.28, 6.77], [5.11, 1.39, 3.01], [5.31, 5.27, 0.11], [1.44, 7.31, 1.22], [8.67, 1.55, 4.64], [8.07, 8.01, 9.95], [7.48, 7.25, 5.83], [7.22, 2.74, 3.04], [4.13, 1.29, 0.81], [2.1, 4.93, 8.18], [9.66, 9.95, 3.96], [0.49, 7.81, 3.38], [0.78, 6.55, 7.05], [9.94, 0.19, 6.27], [7.11, 7.44, 1.98], [9.44, 6.78, 1.07], [4.55, 4.75, 8.28], [0.61, 5.78, 4.84], [1.57, 9.94, 4.76], [8.88, 6.53, 3.68], [8.4, 6.52, 7.82], [7.19, 10.22, 3.16], [0.39, 5.37, 2.39], [2.21, 7.37, 9.28], [7.19, 3.48, 0.31], [3.32, 1.8, 5.04], [7.29, 1.63, 8.96], [6.23, 8.04, 4.06], [3.06, 9.42, 0.53], [3.23, 4.69, 5.84], [1.36, 9.07, 7.35], [4.61, 6.43, 4.81], [5.35, 8.46, 6.39]]}}, "density": {"method": "The volume that VASP's r²SCAN gave after the learned potential's quench.", "known_error": "Against 31 measured amorphous metals it was 3% high on average, and its root-mean-square error in a change was 9%.", "g_per_cm3": 7.61}}